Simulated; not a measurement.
{"formula": "HgZn3O4", "space_group": "Pmn2_1", "property": "band gap", "method": {"name": "HSE06, without phonons or spin–orbit coupling, but for the values that name the coupling", "program": "dft", "known_error": "In our tests on 31 oxides and halides of Zn, Cd, Ga, In, Ge, Sn or Sb, HSE06's gap was nearly always narrower than the measured one, by 0.55 eV on average."}, "notes": ["The change that spin–orbit coupling makes to the gap is from HSE06 made self-consistent with it.", "The remaining notes are on the crystal's structure and ground state.", "The ground state's two gaps alone don't show whether spin–orbit coupling has inverted the bands."], "values": {"band_gap_eV": 1.23, "gap_type": "direct", "valence_top_at": "Γ", "conduction_bottom_at": "Γ", "least_direct_gap_eV": 1.23, "band_gap_with_spin_orbit_eV": 1.22, "least_direct_gap_with_spin_orbit_eV": 1.22}, "structure": {"cell": {"a": 6.678, "b": 5.775, "c": 5.414}, "sites": [["Hg", "2a", 0, 0.164, 0], ["Zn", "2a", 0, 0.8217, 0.4975], ["Zn", "4b", 0.2487, 0.336, 0.4953], ["O", "2a", 0, 0.1571, 0.423], ["O", "2a", 0, 0.7935, 0.8606], ["O", "4b", 0.2266, 0.6502, 0.3573]], "relaxed_in": "r²SCAN", "starting_structure": "a calculated one from the Alexandria database"}, "ground_state": {"method": "r²SCAN", "program": "dft", "energy_above_hull_meV_per_atom": 54, "band_gap_eV": 0.11, "band_gap_with_spin_orbit_eV": 0.08, "magnetic_order": "none"}, "run_times": {"this_property": ["HSE06 single point, 2 runs (16 atoms): 64 s (54 k-points) and 73 s (90 k-points) on 16 vCPUs.", "HSE06+SOC single point (16 atoms, 54 k-points): 13 min on 16 vCPUs (AMD EPYC).", "Together these used 4.1 vCPU-hours."]}}